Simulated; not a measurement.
{"material": "β-In₀.₅Ga₁.₅O₃/β-Al₀.₇₅In₀.₅Ga₀.₇₅O₃ on β-Al₀.₇₅In₀.₅Ga₀.₇₅O₃(001)", "family": "junctions of β-Ga₂O₃'s alloys", "design": {"substrate": "beta-Al0.75In0.5Ga0.75O3", "face": "001", "first": "beta-In0.5Ga1.5O3", "second": "beta-Al0.75In0.5Ga0.75O3"}, "junction": "β-In₀.₅Ga₁.₅O₃/β-Al₀.₇₅In₀.₅Ga₀.₇₅O₃ on β-Al₀.₇₅In₀.₅Ga₀.₇₅O₃(001)", "structure": "β-gallia", "substrate": "β-Al₀.₇₅In₀.₅Ga₀.₇₅O₃", "face": "(001)", "method": {"program": "dft", "version": "0.2.0 for most permittivities and relaxations of superlattices", "settings": "PAW at 520 eV. Each layer is relaxed in r²SCAN as a strained bulk crystal. Its band edges are those of a dielectric-dependent hybrid, which is PBE0 with its share of exact exchange set once to the inverse of the layer's electronic permittivity in r²SCAN. r²SCAN adds the shifts from a finer k-mesh and from spin–orbit coupling. The potentials at the atoms of an r²SCAN superlattice line up the two layers, whose middles are held while the interfaces relax, and the barriers are the mean of its two interfaces'."}, "check_against_measurements": {"summary": "The barrier for electrons was compared with 10 measured junctions of β-(Al,Ga)₂O₃ on β-Ga₂O₃ (Bhuiyan et al., 2020, 2021 and 2023; Wakabayashi et al., 2018), each a valence offset from photoemission plus measured gaps, with up to 52% Al, which was rounded to eighths. Its mean error was 0.07 eV in a value and 0.12 eV in a change between two junctions, but nine of the ten come from one laboratory and are uncertain by 0.15 to 0.2 eV, and four are on (100), which isn't offered here since its calculated value depends by up to 0.2 eV on where the alloy's cell is cut. The barrier for holes, on which the type of alignment rests, failed its check, and the face's effect, alloys with In or more Al, other substrates and the gaps are unchecked.", "properties": {"barrier for electrons": {"bar": "met", "least_change_taken_as_resolved": "0.2 eV"}}, "failed": {"barrier for holes": "an error in a change of 0.133 eV, against a bar of 0.06 and 0.125 for predicting no change"}}, "warnings": "An alloy is one small ordered cell, the interfaces are undoped, and the atoms don't vibrate. Whether a layer could be grown, or would relax its strain, separate or take another structure, is untested.", "definitions": "The barrier for electrons is the second layer's conduction edge less the first's, and that for holes is the first's valence edge less the second's. Of the four methods, the last is the result, and the only one that the check against measurements speaks of. The substrate only sets the lattice in the plane. Strain is positive under tension, against a lattice that in an alloy is interpolated linearly between calculated ones.", "barriers_from_the_first_layer_into_the_second_eV": {"r²SCAN": {"electrons": 0.333, "holes": -0.129}, "HSE06": {"electrons": 0.284, "holes": -0.125}, "dielectric-dependent hybrid": {"electrons": 0.361, "holes": 0.023}, "that hybrid with spin–orbit coupling": {"electrons": 0.361, "holes": 0.023}}, "calculated_alignment": "between straddling and staggered, as one barrier is under 0.1 eV", "layers": [{"material": "β-In₀.₅Ga₁.₅O₃", "is_an_ordered_model_of_an_alloy": true, "strains_along_the_cell_vectors_in_the_plane_percent": [-1.33, -1.56], "principal_strains_in_the_plane_percent": [-1.56, -1.33], "strain_along_the_growth_percent": 1.22, "mean_bonds_A": {"In–O": 2.139, "Ga–O": 2.015, "Ga–O in tetrahedra": 1.844}, "electronic_permittivity_r2scan": 3.83, "share_of_exact_exchange": 0.261, "orbitals_of_the_edges_r2scan": {"valence": {"O 2p": 0.977, "In 4d": 0.005, "Ga 4p": 0.009}, "conduction": {"O 2s": 0.3, "O 2p": 0.023, "In 5s": 0.196, "Ga 4s": 0.463, "Ga 4p": 0.013}}, "gap_eV": {"r²SCAN": 2.624, "HSE06": 3.735, "dielectric-dependent hybrid": 4.556, "that hybrid with spin–orbit coupling": 4.558}, "structure_before_relaxing_A": {"symbols": ["O", "O", "O", "O", "O", "O", "O", "O", "O", "O", "O", "O", "In", "Ga", "In", "Ga", "Ga", "Ga", "Ga", "Ga"], "cell": [[12.45, 0.0, 0.0], [0.0, 3.084, 0.0], [-1.325611, 0.0, 5.816839]], "positions": [[1.908433, 0.0, 0.639852], [8.133433, 1.542, 0.639852], [5.834518, 0.0, 1.494928], [12.059518, 1.542, 1.494928], [9.716858, 0.0, 2.541959], [3.491858, 1.542, 2.541959], [1.407531, 0.0, 3.274881], [7.632531, 1.542, 3.274881], [5.289871, 0.0, 4.321912], [-0.935129, 1.542, 4.321912], [9.215956, 0.0, 5.176987], [2.990956, 1.542, 5.176987], [7.800758, 0.0, 1.826488], [1.575758, 1.542, 1.826488], [3.323631, 0.0, 3.990352], [9.548631, 1.542, 3.990352], [11.05775, 0.0, 1.192452], [4.83275, 1.542, 1.192452], [0.066639, 0.0, 4.624387], [6.291639, 1.542, 4.624387]]}, "structure_after_relaxing_A": {"symbols": ["O", "O", "O", "O", "O", "O", "O", "O", "O", "O", "O", "O", "In", "Ga", "In", "Ga", "Ga", "Ga", "Ga", "Ga"], "cell": [[12.45, 0.0, 0.0], [0.0, 3.084, 0.0], [-1.317393, 0.0, 5.836372]], "positions": [[1.806289, 0.0, 0.602565], [8.25211, 1.542, 0.577647], [5.705609, -0.0, 1.467107], [12.023793, 1.542, 1.46234], [9.854312, -0.0, 2.645275], [3.394551, 1.542, 2.403391], [1.278295, 0.0, 3.191097], [7.738056, 1.542, 3.432981], [5.426998, 0.0, 4.369264], [-0.891187, 1.542, 4.374032], [9.326318, -0.0, 5.233807], [2.880497, 1.542, 5.258725], [7.799534, -0.0, 1.909207], [1.46211, 1.542, 1.759197], [3.333073, 0.0, 3.927165], [9.670496, 1.542, 4.077175], [11.061298, -0.0, 1.20521], [4.744203, 1.542, 1.14289], [0.071308, 0.0, 4.631161], [6.388404, 1.542, 4.693482]]}}, {"material": "β-Al₀.₇₅In₀.₅Ga₀.₇₅O₃", "is_an_ordered_model_of_an_alloy": true, "strains_along_the_cell_vectors_in_the_plane_percent": [0.0, 0.0], "principal_strains_in_the_plane_percent": [-0.0, 0.0], "strain_along_the_growth_percent": 0.46, "mean_bonds_A": {"In–O": 2.142, "Al–O": 1.978, "Al–O in tetrahedra": 1.803, "Ga–O in tetrahedra": 1.842}, "electronic_permittivity_r2scan": 3.53, "share_of_exact_exchange": 0.283, "orbitals_of_the_edges_r2scan": {"valence": {"O 2p": 0.97, "Al 3p": 0.011, "Ga 4p": 0.005}, "conduction": {"O 2s": 0.272, "O 2p": 0.106, "In 5s": 0.237, "In 5p": 0.015, "Al 3s": 0.092, "Al 3p": 0.006, "Ga 4s": 0.267, "Ga 4p": 0.005}}, "gap_eV": {"r²SCAN": 2.828, "HSE06": 3.894, "dielectric-dependent hybrid": 4.94, "that hybrid with spin–orbit coupling": 4.942}, "structure_before_relaxing_A": {"symbols": ["O", "O", "O", "O", "O", "O", "O", "O", "O", "O", "O", "O", "In", "Al", "In", "Al", "Al", "Ga", "Ga", "Ga"], "cell": [[12.45, 0.0, 0.0], [0.0, 3.084, 0.0], [-1.307134, 0.0, 5.694914]], "positions": [[1.910465, 0.0, 0.626441], [8.135465, 1.542, 0.626441], [5.839267, 0.0, 1.463593], [12.064267, 1.542, 1.463593], [9.724932, 0.0, 2.488678], [3.499932, 1.542, 2.488678], [1.417933, 0.0, 3.206237], [7.642933, 1.542, 3.206237], [5.303599, 0.0, 4.231321], [-0.921401, 1.542, 4.231321], [9.232401, 0.0, 5.068474], [3.007401, 1.542, 5.068474], [7.80656, 0.0, 1.788203], [1.58156, 1.542, 1.788203], [3.336306, 0.0, 3.906711], [9.561306, 1.542, 3.906711], [11.061537, 0.0, 1.167457], [4.836537, 1.542, 1.167457], [0.081328, 0.0, 4.527457], [6.306328, 1.542, 4.527457]]}, "structure_after_relaxing_A": {"symbols": ["O", "O", "O", "O", "O", "O", "O", "O", "O", "O", "O", "O", "In", "Al", "In", "Al", "Al", "Ga", "Ga", "Ga"], "cell": [[12.45, 0.0, 0.0], [0.0, 3.084, 0.0], [-1.297388, 0.0, 5.721141]], "positions": [[1.708773, -0.0, 0.618078], [8.243348, 1.542, 0.564816], [5.731296, -0.0, 1.460956], [12.016004, 1.542, 1.434242], [9.932262, 0.0, 2.58618], [3.316132, 1.542, 2.294601], [1.245405, -0.0, 3.086074], [7.85273, 1.542, 3.432049], [5.43486, 0.0, 4.239164], [-0.924081, 1.542, 4.265375], [9.452108, 0.0, 5.168558], [2.894796, 1.542, 5.146222], [7.867238, 0.0, 1.896537], [1.406737, 1.542, 1.709791], [3.311372, -0.0, 3.81626], [9.711632, 1.542, 4.042656], [11.134221, -0.0, 1.209223], [4.762191, 1.542, 1.135268], [0.034375, 0.0, 4.528259], [6.394723, 1.542, 4.577097]]}}], "superlattice": {"thicknesses_A": {"β-Al₀.₇₅In₀.₅Ga₀.₇₅O₃": 14.3, "β-In₀.₅Ga₁.₅O₃": 14.6}, "atoms_held": [1, 4, 7, 10, 13, 16, 19, 21, 23, 25, 26, 28, 31, 34, 37, 39, 41, 44, 46, 48, 51, 53, 54, 56, 58, 60, 63, 66, 69, 72, 75, 78, 80, 82, 85, 88, 91, 93, 95, 98], "structure_before_relaxing_A": {"symbols": ["O", "O", "O", "O", "O", "O", "O", "O", "O", "O", "O", "O", "O", "O", "O", "O", "O", "O", "O", "O", "O", "O", "O", "O", "O", "O", "O", "O", "O", "O", "In", "In", "In", "Al", "Al", "Al", "In", "In", "Al", "Al", "Al", "Al", "Al", "Ga", "Ga", "Ga", "Ga", "Ga", "Ga", "Ga", "O", "O", "O", "O", "O", "O", "O", "O", "O", "O", "O", "O", "O", "O", "O", "O", "O", "O", "O", "O", "O", "O", "O", "O", "O", "O", "O", "O", "O", "O", "In", "In", "Ga", "Ga", "In", "In", "In", "Ga", "Ga", "Ga", "Ga", "Ga", "Ga", "Ga", "Ga", "Ga", "Ga", "Ga", "Ga", "Ga"], "cell": [[12.45, 0.0, 0.0], [0.0, 3.084, 0.0], [5.913047, 0.0, 28.893782]], "positions": [[1.708773, 0.0, 0.618078], [12.861385, 0.0, 6.339219], [11.563997, 0.0, 12.06036], [8.243348, 1.542, 0.564816], [6.94596, 1.542, 6.285957], [5.648572, 1.542, 12.007098], [5.731296, 0.0, 1.460956], [4.433908, 0.0, 7.182097], [3.13652, 0.0, 12.903238], [12.016004, 1.542, 1.434242], [10.718616, 1.542, 7.155383], [9.421228, 1.542, 12.876524], [9.932262, 0.0, 2.58618], [8.634874, 0.0, 8.307321], [7.337486, 0.0, 14.028462], [3.316132, 1.542, 2.294601], [2.018744, 1.542, 8.015742], [13.171356, 1.542, 13.736883], [1.245405, 0.0, 3.086074], [12.398017, 0.0, 8.807215], [7.85273, 1.542, 3.432049], [6.555342, 1.542, 9.15319], [5.43486, 0.0, 4.239164], [4.137472, 0.0, 9.960305], [11.525919, 1.542, 4.265375], [10.228531, 1.542, 9.986516], [9.452108, 0.0, 5.168558], [8.15472, 0.0, 10.889699], [2.894796, 1.542, 5.146222], [14.047408, 1.542, 10.867363], [7.867238, 0.0, 1.896537], [6.56985, 0.0, 7.617678], [5.272462, 0.0, 13.338819], [1.406737, 1.542, 1.709791], [12.559349, 1.542, 7.430932], [11.261961, 1.542, 13.152073], [3.311372, 0.0, 3.81626], [2.013984, 0.0, 9.537401], [9.711632, 1.542, 4.042656], [8.414244, 1.542, 9.763797], [11.134221, 0.0, 1.209223], [9.836833, 0.0, 6.930364], [8.539445, 0.0, 12.651505], [4.762191, 1.542, 1.135268], [3.464803, 1.542, 6.856409], [14.617415, 1.542, 12.57755], [12.484375, 0.0, 4.528259], [11.186987, 0.0, 10.2494], [6.394723, 1.542, 4.577097], [5.097335, 1.542, 10.298238], [10.354123, 0.0, 17.823604], [9.03673, 0.0, 23.659976], [4.349944, 1.542, 17.798686], [15.482551, 1.542, 23.635058], [14.253443, 0.0, 18.688146], [12.93605, 0.0, 24.524518], [8.121627, 1.542, 18.683379], [6.804234, 1.542, 24.519751], [5.952146, 0.0, 19.866314], [17.084753, 0.0, 25.702686], [11.942385, 1.542, 19.62443], [10.624992, 1.542, 25.460802], [11.143522, 0.0, 14.575764], [9.826129, 0.0, 20.412136], [8.508736, 0.0, 26.248508], [5.153283, 1.542, 14.817648], [16.28589, 1.542, 20.65402], [14.968497, 1.542, 26.490392], [15.292225, 0.0, 15.753931], [13.974832, 0.0, 21.590303], [12.657439, 0.0, 27.426675], [8.97404, 1.542, 15.758699], [7.656647, 1.542, 21.595071], [6.339254, 1.542, 27.431443], [6.741545, 0.0, 16.618474], [5.424152, 0.0, 22.454846], [16.556759, 0.0, 28.291218], [12.745724, 1.542, 16.643392], [11.428331, 1.542, 22.479764], [10.110938, 1.542, 28.316136], [16.347368, 0.0, 19.130246], [15.029975, 0.0, 24.966618], [10.009944, 1.542, 18.980236], [8.692551, 1.542, 24.816608], [13.1983, 0.0, 15.311832], [11.880907, 0.0, 21.148204], [10.563514, 0.0, 26.984576], [7.085723, 1.542, 15.461842], [5.76833, 1.542, 21.298214], [16.900937, 1.542, 27.134586], [7.159132, 0.0, 18.426249], [5.841739, 0.0, 24.262621], [13.292037, 1.542, 18.363929], [11.974644, 1.542, 24.200301], [9.936535, 0.0, 16.015828], [8.619142, 0.0, 21.8522], [7.301749, 0.0, 27.688572], [3.803631, 1.542, 16.078149], [14.936238, 1.542, 21.914521], [13.618845, 1.542, 27.750893]]}, "structure_after_relaxing_A": {"symbols": ["O", "O", "O", "O", "O", "O", "O", "O", "O", "O", "O", "O", "O", "O", "O", "O", "O", "O", "O", "O", "O", "O", "O", "O", "O", "O", "O", "O", "O", "O", "In", "In", "In", "Al", "Al", "Al", "In", "In", "Al", "Al", "Al", "Al", "Al", "Ga", "Ga", "Ga", "Ga", "Ga", "Ga", "Ga", "O", "O", "O", "O", "O", "O", "O", "O", "O", "O", "O", "O", "O", "O", "O", "O", "O", "O", "O", "O", "O", "O", "O", "O", "O", "O", "O", "O", "O", "O", "In", "In", "Ga", "Ga", "In", "In", "In", "Ga", "Ga", "Ga", "Ga", "Ga", "Ga", "Ga", "Ga", "Ga", "Ga", "Ga", "Ga", "Ga"], "cell": [[12.45, 0.0, 0.0], [0.0, 3.084, 0.0], [5.913047, 0.0, 28.893782]], "positions": [[1.715407, 0.0, 0.611799], [12.861385, 0.0, 6.339219], [11.562224, -0.0, 12.074632], [8.231416, 1.542, 0.546685], [6.94596, 1.542, 6.285957], [5.636506, 1.542, 12.003248], [5.724912, -0.0, 1.456767], [4.433908, 0.0, 7.182097], [3.097596, -0.0, 12.909272], [12.022082, 1.542, 1.433152], [10.718616, 1.542, 7.155383], [9.425208, 1.542, 12.892897], [9.928909, -0.0, 2.590648], [8.634874, 0.0, 8.307321], [7.324198, -0.0, 13.988502], [3.317742, 1.542, 2.29032], [2.018744, 1.542, 8.015742], [13.162754, 1.542, 13.771598], [1.245799, 0.0, 3.083792], [12.398017, 0.0, 8.807215], [7.849595, 1.542, 3.424989], [6.555342, 1.542, 9.15319], [5.43378, -0.0, 4.243378], [4.137472, 0.0, 9.960305], [11.524381, 1.542, 4.264407], [10.228531, 1.542, 9.986516], [9.452108, 0.0, 5.168558], [8.159669, 0.0, 10.887564], [2.894796, 1.542, 5.146222], [14.031672, 1.542, 10.867217], [7.863919, -0.0, 1.88172], [6.56985, 0.0, 7.617678], [5.226906, -0.0, 13.325497], [1.415655, 1.542, 1.702849], [12.559349, 1.542, 7.430932], [11.268864, 1.542, 13.177171], [3.312784, 0.0, 3.812982], [2.013984, 0.0, 9.537401], [9.707088, 1.542, 4.041955], [8.414244, 1.542, 9.763797], [11.138884, 0.0, 1.229514], [9.836833, 0.0, 6.930364], [8.552088, 0.0, 12.640298], [4.758341, 1.542, 1.118659], [3.464803, 1.542, 6.856409], [14.584429, 1.542, 12.584417], [12.484375, 0.0, 4.528259], [11.190834, 0.0, 10.256071], [6.394723, 1.542, 4.577097], [5.095911, 1.542, 10.293541], [10.363821, 0.0, 17.827482], [9.03673, 0.0, 23.659976], [4.345321, 1.542, 17.795281], [15.482551, 1.542, 23.635058], [14.253443, 0.0, 18.688146], [12.943401, 0.0, 24.525356], [8.121627, 1.542, 18.683379], [6.805035, 1.542, 24.505425], [5.952146, 0.0, 19.866314], [17.086769, 0.0, 25.715838], [11.942385, 1.542, 19.62443], [10.620299, 1.542, 25.451348], [11.110116, -0.0, 14.552376], [9.826129, 0.0, 20.412136], [8.50321, -0.0, 26.242949], [5.165576, 1.542, 14.836028], [16.28589, 1.542, 20.65402], [14.983419, 1.542, 26.512482], [15.275478, -0.0, 15.750066], [13.974832, 0.0, 21.590303], [12.641675, -0.0, 27.401357], [8.983537, 1.542, 15.776981], [7.656647, 1.542, 21.595071], [6.344186, 1.542, 27.399996], [6.758716, 0.0, 16.606485], [5.424152, 0.0, 22.454846], [16.620597, 0.0, 28.376166], [12.736621, 1.542, 16.640619], [11.428331, 1.542, 22.479764], [10.103497, 1.542, 28.30134], [16.347368, 0.0, 19.130246], [15.048068, 0.0, 24.974507], [10.009944, 1.542, 18.980236], [8.68587, 1.542, 24.812044], [13.170786, -0.0, 15.304789], [11.880907, 0.0, 21.148204], [10.550049, -0.0, 26.968315], [7.109168, 1.542, 15.449188], [5.76833, 1.542, 21.298214], [16.901715, 1.542, 27.187862], [7.159063, -0.0, 18.421512], [5.841739, 0.0, 24.262621], [13.290069, 1.542, 18.363992], [11.974644, 1.542, 24.200301], [9.94197, 0.0, 16.024542], [8.619142, 0.0, 21.8522], [7.291909, -0.0, 27.683432], [3.793385, 1.542, 16.078825], [14.936238, 1.542, 21.914521], [13.595983, 1.542, 27.72614]]}}, "run_times": ["r²SCAN relaxation of a strained layer in the DFT code, 2 runs (20 atoms): 32 to 37 s each on 16 vCPUs (AMD EPYC).", "r²SCAN bands and permittivity of a strained layer in the DFT code, 2 runs (20 atoms): 80 to 159 s each on 16 vCPUs (AMD EPYC, Intel Xeon).", "r²SCAN, HSE06, dielectric-dependent hybrid and spin–orbit levels of a strained layer in the DFT code, 2 runs (20 atoms): 134 to 173 s each on 16 vCPUs (AMD EPYC, Intel Xeon).", "r²SCAN relaxation of the superlattice (100 atoms): 158 s on 16 vCPUs (AMD EPYC)."]}